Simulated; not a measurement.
{"property": "binding energies and charge levels of a defect pair", "host": "bulk 2H-WS₂", "formula": "WS2", "space_group": "P6_3/mmc", "defect": "C on a site of S next to an interstitial H", "symbol": "C_S–H_i", "method": "The defects' values and the gaps are calculated by DFT, and not measured. The main ones are the hybrid HSE06's, with r²SCAN's beside them where those were obtained. The program is the DFT code, a plane-wave PAW code, at 420 eV, with one mean-value k-point in each supercell. In every functional the cell is held at the measured lattice, and the host's sites and the distances between them are r²SCAN's. At each charge r²SCAN relaxed many starts in the small cell (sites, bonds made or broken, spins and random moves), and the best of those in the main cell. HSE06 then relaxed the best few at the charges that might be stable, with further starts where a carrier might settle on one atom. Charged cells have Kumagai and Oba's correction (Phys. Rev. B 89, 195205), by our own code, with the static permittivity. Band edges are the perfect crystal's in the same functional, a hybrid's from a coarse mesh plus r²SCAN's change to a fine one, and they aren't shifted to the measured gap. As a check of the size, r²SCAN's lowest structures were relaxed again in the large cell. There is no spin–orbit coupling, dispersion term or vibrational energy. Each run's spin is collinear and fixed. Open shells with no net spin were tried only on dangling bonds in a covalent crystal, or where some moments had turned over by themselves. Holes on separate anions were mostly tried only with parallel spins, so their net spin is undecided.", "known_error": "Against 60 measured levels of pairs, most of them in Si and none a deep one in an oxide, this method's HSE06 missed by 0.09 eV on average and by at most 0.42, so close levels or spins may be in the wrong order, and 14 of the 60 came out metastable or at or beyond a band's edge. Against 18 measured binding energies HSE06 missed by 0.21 eV on average and by at most 0.74, nearly always binding too strongly. Other functionals' values weren't checked against measurements. Levels in wide-gap oxides and nitrides are probably less sure, since they move with the share of exact exchange. The large cell moved about 95% of r²SCAN's levels and bindings by 0.09 eV or less, though it tends to move a layered host's further. Searching 61 defects again, with three times the random moves, found a lower state in HSE06 for 5 of them, by 0.2 to 0.5 eV, and at 7 of 183 stable charges.", "definitions": "The two parts are nearest neighbours of their kinds of site, and an interstitial lies beside its partner or on an atom beside it. A binding energy is the separate parts' energy less the pair's, so it's positive where they attract. At a fixed charge the parts share it in the cheapest way that their counted states allow, which may leave a hole (h⁺) or an electron (e⁻) to the crystal. At a given Fermi level each has its own stable charge, and electrons come and go at that level. A neutral defect is the lowest of its neutral state and its charged ones with their carriers given to the crystal, at the band's edge or self-trapped. Each charge has the lowest sites, shape and spin that were found for it, so a level may join states on unlike sites. Levels are thermodynamic. Stable charges, structures and unlabelled values are HSE06's. A level at or just beyond an edge is of a localised state, and may lie inside the real gap, above all where HSE06's is too narrow. Another functional's values are for the same charges, from its own valence band, and may lie outside its own gap. They're left out where no such state was obtained in it, or its lowest isn't counted. A state isn't counted if a carrier has over 30% of its weight spread on the far half of the atoms, so shallow, hydrogen-like levels are missing, and such a donor or acceptor shows as charged across the gap. Nor is one in which the host breaks down at an extreme charge, by joining its anions with more holes than the parts bring or by further atoms leaving their sites, though most that have a milder charge's shape do count, as do most pairs with v_O at +2. Such states weren't searched in full. A state's energy is its cell's less the perfect cell's, with its electrons exchanged at the valence band's top and no reservoir for its atoms. Its nearest atoms are in Å from its middle. An atom's moment is the spin in its share of the cell, which can be a neighbour's dangling bond's. A small v is a vacancy.", "notes_with_values_in_HSE06_unless_they_name_another_method": [], "band_gap_eV": {"HSE06": 1.51, "r2SCAN": 1.09}, "binding_energies": {"at_fixed_charge": [{"reaction": "C_S(-1) + H_i(0) → C_S–H_i(-1)", "binding_eV": {"HSE06": 4.02, "r2SCAN": 3.85, "r2SCAN_in_the_large_cell": 3.87}}], "by_fermi_level_in_HSE06": [{"fermi_level": "the valence band's top", "reaction": "C_S(0) + H_i(+1) + 2 e⁻ → C_S–H_i(-1)", "binding_eV": {"HSE06": 2.47}}, {"fermi_level": "mid-gap", "reaction": "C_S(-1) + H_i(+1) + e⁻ → C_S–H_i(-1)", "binding_eV": {"HSE06": 3.76}}, {"fermi_level": "the conduction band's bottom", "reaction": "C_S(-2) + H_i(-1) → C_S–H_i(-1) + 2 e⁻", "binding_eV": {"HSE06": 3.61}}], "between_neutral_defects_in_HSE06": {"binding_eV": {"HSE06": 3.49}, "with_their_carriers_in_the_crystal": ["C_S–H_i(-1)"]}}, "stable_charges_in_HSE06": [-1], "charge_transition_levels": [], "parts_alone": {"C_S": {"stable_charges_in_HSE06": [0, -1, -2], "charge_transition_levels": [{"transition": "(0/-1)", "above_valence_band_eV": {"HSE06": 0.53, "r2SCAN": 0.34, "r2SCAN_in_the_large_cell": 0.33}, "below_conduction_band_in_HSE06_eV": 0.98}, {"transition": "(-1/-2)", "above_valence_band_eV": {"HSE06": 1.42, "r2SCAN": 1.13, "r2SCAN_in_the_large_cell": 1.1}, "below_conduction_band_in_HSE06_eV": 0.08}]}, "H_i": {"stable_charges_in_HSE06": [1, 0, -1], "charge_transition_levels": [{"transition": "(+1/0)", "above_valence_band_eV": {"HSE06": 1.02, "r2SCAN": 0.81, "r2SCAN_in_the_large_cell": 0.83}, "below_conduction_band_in_HSE06_eV": 0.49}, {"transition": "(0/-1)", "above_valence_band_eV": {"HSE06": 1.18, "r2SCAN": 0.89, "r2SCAN_in_the_large_cell": 0.88}, "below_conduction_band_in_HSE06_eV": 0.33}]}}, "states": [{"method": "HSE06", "charge": -1, "stable_for_fermi_levels_eV": [0.0, 1.51], "net_spin_μB": 0, "structure": "One H lies between the sites, with 1 C at 1.09 Å, 3 W at 2.85 Å and 8 S at 3.01 to 3.17 Å. One C lies 0.46 Å from a 3-fold site of S, with 1 H at 1.09 Å and 3 W at 2.11 Å. Those two atoms are 1.09 Å apart.", "energy_eV": {"HSE06": 638.046}, "of_which_Kumagai_Oba_correction_eV": 0.217, "nearest_atoms": ["H 0.00 0.00 0.54", "C 0.00 0.00 -0.54", "W 0.00 1.77 -1.69", "W 1.53 -0.89 -1.69", "W -1.53 -0.89 -1.69", "S 0.00 0.00 -3.30", "S 1.56 -0.91 2.96", "S -0.01 1.82 2.96", "S -1.59 -0.91 2.96", "S -1.55 -2.68 -0.11", "S -3.10 0.00 -0.11", "S 3.10 0.00 -0.11", "S 1.55 2.69 -0.11", "S -1.55 2.69 -0.11", "S 1.55 -2.69 -0.11"]}], "search": {"charges_tried": [-3, -2, -1, 0, 1], "r2SCAN_relaxations_in_the_small_cell": 216, "r2SCAN_relaxations_in_the_main_cell": 5, "HSE06_relaxations": 1}, "host_crystal": {"lattice": "measured (Schutte et al., Journal of Solid State Chemistry, 1987, doi:10.1016/0022-4596(87)90057-0), with the atoms relaxed in r²SCAN", "primitive_cell_Å": ["3.1530 0.0000 0.0000", "-1.5765 2.7306 0.0000", "0.0000 0.0000 12.3230"], "atoms_Å": ["W 0.0000 1.8204 3.0808", "W 1.5765 0.9102 9.2423", "S 0.0000 1.8204 7.6779", "S 1.5765 0.9102 4.6451", "S 1.5765 0.9102 1.5164", "S 0.0000 1.8204 10.8066"], "static_permittivity_in_r2SCAN_xx_yy_zz": [13.4, 13.4, 5.8], "supercells": {"small": {"atoms": 72, "nearest_image_Å": 10.9}, "main": {"atoms": 120, "nearest_image_Å": 12.6, "matrix": [[0, -4, 0], [1, 0, 1], [-5, -3, 0]], "k_point": [0.23, 0.27, 0.25]}, "large": {"atoms": 240, "nearest_image_Å": 17.6}}}, "run_times": ["search of many r²SCAN relaxations, four at a time, in the small cell, 9 runs (72 to 73 atoms): 996 to 1,661 s each on 16 vCPUs (AMD EPYC).", "r²SCAN relaxation, in the main cell, 6 runs: 48 to 145 s each on 8 vCPUs (AMD EPYC).", "HSE06 band edges, in the primitive cell (6 atoms): 13 s on 32 vCPUs (AMD EPYC).", "r²SCAN band edges, in the primitive cell, 2 runs (6 atoms): 6 to 11 s each on 32 vCPUs (AMD EPYC).", "HSE06 relaxation, in the main cell, 2 runs: 6 s each on one H100.", "r²SCAN relaxation, in the large cell, 2 runs: 4 to 5 s each on one H100."]}